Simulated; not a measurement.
{"material": "amorphous CaHfO₃ on 4H-SiC", "family": "amorphous insulators on GaN and silicon carbide", "design": {"channel": "4H-SiC", "host": "Ca", "guest": "Hf", "share": 0.5, "nitrogen": 0}, "what": "one periodic stack of partly crystallised CaHfO₃ and 4H-SiC(0001), with two interfaces", "formula": "Ca19Hf19C120H24O69Si120", "method": "Quenched from the melt with the learned potential PET-MAD, and partly relaxed in r²SCAN with the channel's inner planes held. The barriers use this stack's line-up, HSE06 edges for the channel, and dielectric-dependent PBE0 edges for the vibrating glass. The channel is two mirrored halves, whose backs are capped with hydrogen and face each other across a gap.", "check_against_measurements": {"summary": "Barriers for holes were compared with 18 photoemission values from three groups, mostly of simple oxides on GaN. A change of insulator within one group's values was 0.63 eV off, against 1.03 eV for predicting no change, but among the metal oxides alone it was hardly better than predicting no change. Barriers for electrons failed the same check (1.6 eV off, no better than no change), and oxynitrides, the interface's own dipole and the other properties are unchecked.", "properties": {"barrier for holes": {"bar": "missed, with an error in a change of 0.63 eV, where 0.5 was allowed and predicting no change gives 1.03", "least_change_taken_as_resolved": "0.65 eV"}}, "failed": {"barrier for electrons": "an error in a change of 1.63 eV, against a bar of 0.50 and 1.60 for predicting no change"}}, "known_limit": "Against 12 measured cases on GaN and SiC, ten of this method's conduction edges were within about 0.8 eV, as often high as low. MgO's was about 3 eV too low, and that of an oxide of Al and Ti 1.5 eV too high. So a change in the barrier for electrons between insulators was no better than predicting none.", "caveats": ["By our own rule, a cell is partly crystallised if its cations' strongest Bragg peak is over half a perfect crystal's. Glassy ones have 0.15 to 0.4 of it, and some lie between.", "The hybrid's gaps of these glasses can miss those of real films by about 2 eV either way. Silica's is 9.9 eV against a measured 8.9 (Afanas'ev and Stesmans, 2000), and MgO's barriers on GaN are 2.3 eV for holes and 0.1 for electrons, against a measured 1.2 and 2.8 (Supardan and colleagues, 2019)."], "against_photoemission": "This very pair wasn't compared. In the check's Al₂Hf₂O₇ on 4H-SiC, the insulator's conduction edge over the channel's valence edge is 0.24 eV below one group's measured value, and the barrier for holes is 1.01 eV above one group's measured value. In the check's HfO₂ on 4H-SiC, the insulator's conduction edge over the channel's valence edge is 0.23 eV above one group's measured value, and the barrier for holes is 0.57 eV above one group's measured value. This design may miss by another amount.", "quench_ps": 13.8, "partly_crystallised": true, "strongest_bragg_peak_of_the_cations": 0.533, "barriers_ev": {"electrons": 0.09, "holes": 2.718}, "r2scan_gap_at_one_k_point_ev": 2.619, "largest_force_left_ev_angstrom": 0.038, "structure_from_learned_potential": {"lattice_angstrom": [[9.228, 5.328, 0.0], [-9.228, 5.328, 0.0], [0.0, 0.0, 44.575]], "sites_fractional": [["Si", 0.0004, 0.4958, 0.6157], ["Si", 0.1681, 0.8321, 0.615], ["Si", 0.9983, 0.9962, 0.615], ["Si", 0.173, 0.3374, 0.6149], ["Si", 0.3343, 0.6674, 0.6135], ["Si", 0.3282, 0.1612, 0.6149], ["Si", 0.5025, 0.5017, 0.6159], ["Si", 0.6667, 0.8362, 0.6152], ["Si", 0.4973, 0.9967, 0.6141], ["Si", 0.6669, 0.3304, 0.6164], ["Si", 0.8357, 0.6643, 0.6155], ["Si", 0.8439, 0.1683, 0.6133], ["C", 0.166, 0.6652, 0.6012], ["C", 0.3329, 0.9987, 0.6003], ["C", 0.165, 0.1662, 0.6013], ["C", 0.3377, 0.5022, 0.6006], ["C", 0.4995, 0.8329, 0.6], ["C", 0.4988, 0.3314, 0.6023], ["C", 0.6684, 0.6674, 0.6017], ["C", 0.8348, 0.9982, 0.6001], ["C", 0.6691, 0.1642, 0.602], ["C", 0.8335, 0.4964, 0.6013], ["C", 0.002, 0.8319, 0.6009], ["C", 0.0065, 0.3359, 0.5998], ["Si", 0.166, 0.6663, 0.5585], ["Si", 0.3329, 0.9997, 0.5581], ["Si", 0.166, 0.1666, 0.5586], ["Si", 0.3342, 0.5004, 0.5582], ["Si", 0.4999, 0.8333, 0.558], ["Si", 0.4999, 0.3333, 0.559], ["Si", 0.6668, 0.6667, 0.5589], ["Si", 0.8336, 0.9994, 0.5581], ["Si", 0.6671, 0.1664, 0.5588], ["Si", 0.8332, 0.4992, 0.5588], ["Si", 0.0003, 0.833, 0.5585], ["Si", 0.0014, 0.3341, 0.558], ["C", 0.1667, 0.5, 0.5443], ["C", 0.3333, 0.8333, 0.5443], ["C", 0.1667, 1.0, 0.5443], ["C", 0.3333, 0.3333, 0.5443], ["C", 0.5, 0.6667, 0.5443], ["C", 0.5, 0.1667, 0.5443], ["C", 0.6667, 0.5, 0.5443], ["C", 0.8333, 0.8333, 0.5443], ["C", 0.6667, 1.0, 0.5443], ["C", 0.8333, 0.3333, 0.5443], ["C", 0.0, 0.6667, 0.5443], ["C", 0.0, 0.1667, 0.5443], ["Si", 0.1667, 0.5, 0.5018], ["Si", 0.3333, 0.8333, 0.5018], ["Si", 0.1667, 1.0, 0.5018], ["Si", 0.3333, 0.3333, 0.5018], ["Si", 0.5, 0.6667, 0.5018], ["Si", 0.5, 0.1667, 0.5018], ["Si", 0.6667, 0.5, 0.5018], ["Si", 0.8333, 0.8333, 0.5018], ["Si", 0.6667, 1.0, 0.5018], ["Si", 0.8333, 0.3333, 0.5018], ["Si", 0.0, 0.6667, 0.5018], ["Si", 0.0, 0.1667, 0.5018], ["C", 0.1667, 0.6667, 0.4877], ["C", 0.3333, 0.0, 0.4877], ["C", 0.1667, 0.1667, 0.4877], ["C", 0.3333, 0.5, 0.4877], ["C", 0.5, 0.8333, 0.4877], ["C", 0.5, 0.3333, 0.4877], ["C", 0.6667, 0.6667, 0.4877], ["C", 0.8333, 0.0, 0.4877], ["C", 0.6667, 0.1667, 0.4877], ["C", 0.8333, 0.5, 0.4877], ["C", 0.0, 0.8333, 0.4877], ["C", 0.0, 0.3333, 0.4877], ["Si", 0.1667, 0.6667, 0.4453], ["Si", 0.3333, 0.0, 0.4453], ["Si", 0.1667, 0.1667, 0.4453], ["Si", 0.3333, 0.5, 0.4453], ["Si", 0.5, 0.8333, 0.4453], ["Si", 0.5, 0.3333, 0.4453], ["Si", 0.6667, 0.6667, 0.4453], ["Si", 0.8333, 0.0, 0.4453], ["Si", 0.6667, 0.1667, 0.4453], ["Si", 0.8333, 0.5, 0.4453], ["Si", 0.0, 0.8333, 0.4453], ["Si", 0.0, 0.3333, 0.4453], ["C", 1.0, 0.5, 0.4313], ["C", 0.1667, 0.8333, 0.4313], ["C", 0.0, 0.0, 0.4313], ["C", 0.1667, 0.3333, 0.4313], ["C", 0.3333, 0.6667, 0.4313], ["C", 0.3333, 0.1667, 0.4313], ["C", 0.5, 0.5, 0.4313], ["C", 0.6667, 0.8333, 0.4313], ["C", 0.5, 1.0, 0.4313], ["C", 0.6667, 0.3333, 0.4313], ["C", 0.8333, 0.6667, 0.4313], ["C", 0.8333, 0.1667, 0.4313], ["Si", 1.0, 0.5, 0.3888], ["Si", 0.1667, 0.8333, 0.3888], ["Si", 0.0, 0.0, 0.3888], ["Si", 0.1667, 0.3333, 0.3888], ["Si", 0.3333, 0.6667, 0.3888], ["Si", 0.3333, 0.1667, 0.3888], ["Si", 0.5, 0.5, 0.3888], ["Si", 0.6667, 0.8333, 0.3888], ["Si", 0.5, 1.0, 0.3888], ["Si", 0.6667, 0.3333, 0.3888], ["Si", 0.8333, 0.6667, 0.3888], ["Si", 0.8333, 0.1667, 0.3888], ["C", 0.1667, 0.6667, 0.3747], ["C", 0.3333, 0.0, 0.3747], ["C", 0.1667, 0.1667, 0.3747], ["C", 0.3333, 0.5, 0.3747], ["C", 0.5, 0.8333, 0.3747], ["C", 0.5, 0.3333, 0.3747], ["C", 0.6667, 0.6667, 0.3747], ["C", 0.8333, 0.0, 0.3747], ["C", 0.6667, 0.1667, 0.3747], ["C", 0.8333, 0.5, 0.3747], ["C", 0.0, 0.8333, 0.3747], ["C", 0.0, 0.3333, 0.3747], ["H", 0.1667, 0.6667, 0.3507], ["H", 0.3333, 0.0, 0.3507], ["H", 0.1667, 0.1667, 0.3507], ["H", 0.3333, 0.5, 0.3507], ["H", 0.5, 0.8333, 0.3507], ["H", 0.5, 0.3333, 0.3507], ["H", 0.6667, 0.6667, 0.3507], ["H", 0.8333, 0.0, 0.3507], ["H", 0.6667, 0.1667, 0.3507], ["H", 0.8333, 0.5, 0.3507], ["H", 0.0, 0.8333, 0.3507], ["H", 0.0, 0.3333, 0.3507], ["Si", 0.0011, 0.505, 0.0011], ["Si", 0.1652, 0.8408, 0.0008], ["Si", 0.9975, 0.002, 0.9995], ["Si", 0.1604, 0.3314, 0.9972], ["Si", 0.3306, 0.6756, 0.9985], ["Si", 0.3275, 0.167, 0.0013], ["Si", 0.5017, 0.5038, 0.9978], ["Si", 0.6627, 0.836, 0.0005], ["Si", 0.4977, 0.0087, 0.9988], ["Si", 0.672, 0.3371, 0.0021], ["Si", 0.8355, 0.6684, 0.9991], ["Si", 0.8303, 0.1719, 0.0001], ["C", 0.1657, 0.6724, 0.014], ["C", 0.3313, 0.0035, 0.0149], ["C", 0.1625, 0.1694, 0.0141], ["C", 0.3309, 0.503, 0.0108], ["C", 0.4963, 0.8382, 0.0137], ["C", 0.4997, 0.3357, 0.0129], ["C", 0.6662, 0.6682, 0.0134], ["C", 0.8324, 0.0044, 0.0134], ["C", 0.6656, 0.1685, 0.015], ["C", 0.8358, 0.5041, 0.0152], ["C", 0.9983, 0.8373, 0.0142], ["C", 0.9997, 0.3367, 0.0137], ["Si", 0.1668, 0.6678, 0.0565], ["Si", 0.3331, 0.0004, 0.0568], ["Si", 0.1655, 0.1672, 0.0564], ["Si", 0.333, 0.5006, 0.0551], ["Si", 0.4989, 0.834, 0.0561], ["Si", 0.5, 0.3341, 0.0561], ["Si", 0.6664, 0.6665, 0.056], ["Si", 0.8334, 0.0008, 0.0562], ["Si", 0.6664, 0.1663, 0.0568], ["Si", 0.834, 0.5009, 0.057], ["Si", 0.9995, 0.8342, 0.0564], ["Si", 0.0002, 0.3337, 0.0563], ["C", 0.1667, 0.5, 0.0705], ["C", 0.3333, 0.8333, 0.0705], ["C", 0.1667, 1.0, 0.0705], ["C", 0.3333, 0.3333, 0.0705], ["C", 0.5, 0.6667, 0.0705], ["C", 0.5, 0.1667, 0.0705], ["C", 0.6667, 0.5, 0.0705], ["C", 0.8333, 0.8333, 0.0705], ["C", 0.6667, 1.0, 0.0705], ["C", 0.8333, 0.3333, 0.0705], ["C", 0.0, 0.6667, 0.0705], ["C", 0.0, 0.1667, 0.0705], ["Si", 0.1667, 0.5, 0.113], ["Si", 0.3333, 0.8333, 0.113], ["Si", 0.1667, 1.0, 0.113], ["Si", 0.3333, 0.3333, 0.113], ["Si", 0.5, 0.6667, 0.113], ["Si", 0.5, 0.1667, 0.113], ["Si", 0.6667, 0.5, 0.113], ["Si", 0.8333, 0.8333, 0.113], ["Si", 0.6667, 1.0, 0.113], ["Si", 0.8333, 0.3333, 0.113], ["Si", 0.0, 0.6667, 0.113], ["Si", 0.0, 0.1667, 0.113], ["C", 0.1667, 0.6667, 0.1271], ["C", 0.3333, 0.0, 0.1271], ["C", 0.1667, 0.1667, 0.1271], ["C", 0.3333, 0.5, 0.1271], ["C", 0.5, 0.8333, 0.1271], ["C", 0.5, 0.3333, 0.1271], ["C", 0.6667, 0.6667, 0.1271], ["C", 0.8333, 0.0, 0.1271], ["C", 0.6667, 0.1667, 0.1271], ["C", 0.8333, 0.5, 0.1271], ["C", 0.0, 0.8333, 0.1271], ["C", 0.0, 0.3333, 0.1271], ["Si", 0.1667, 0.6667, 0.1695], ["Si", 0.3333, 0.0, 0.1695], ["Si", 0.1667, 0.1667, 0.1695], ["Si", 0.3333, 0.5, 0.1695], ["Si", 0.5, 0.8333, 0.1695], ["Si", 0.5, 0.3333, 0.1695], ["Si", 0.6667, 0.6667, 0.1695], ["Si", 0.8333, 0.0, 0.1695], ["Si", 0.6667, 0.1667, 0.1695], ["Si", 0.8333, 0.5, 0.1695], ["Si", 0.0, 0.8333, 0.1695], ["Si", 0.0, 0.3333, 0.1695], ["C", 1.0, 0.5, 0.1835], ["C", 0.1667, 0.8333, 0.1835], ["C", 0.0, 0.0, 0.1835], ["C", 0.1667, 0.3333, 0.1835], ["C", 0.3333, 0.6667, 0.1835], ["C", 0.3333, 0.1667, 0.1835], ["C", 0.5, 0.5, 0.1835], ["C", 0.6667, 0.8333, 0.1835], ["C", 0.5, 1.0, 0.1835], ["C", 0.6667, 0.3333, 0.1835], ["C", 0.8333, 0.6667, 0.1835], ["C", 0.8333, 0.1667, 0.1835], ["Si", 1.0, 0.5, 0.2259], ["Si", 0.1667, 0.8333, 0.2259], ["Si", 0.0, 0.0, 0.2259], ["Si", 0.1667, 0.3333, 0.2259], ["Si", 0.3333, 0.6667, 0.2259], ["Si", 0.3333, 0.1667, 0.2259], ["Si", 0.5, 0.5, 0.2259], ["Si", 0.6667, 0.8333, 0.2259], ["Si", 0.5, 1.0, 0.2259], ["Si", 0.6667, 0.3333, 0.2259], ["Si", 0.8333, 0.6667, 0.2259], ["Si", 0.8333, 0.1667, 0.2259], ["C", 0.1667, 0.6667, 0.2401], ["C", 0.3333, 0.0, 0.2401], ["C", 0.1667, 0.1667, 0.2401], ["C", 0.3333, 0.5, 0.2401], ["C", 0.5, 0.8333, 0.2401], ["C", 0.5, 0.3333, 0.2401], ["C", 0.6667, 0.6667, 0.2401], ["C", 0.8333, 0.0, 0.2401], ["C", 0.6667, 0.1667, 0.2401], ["C", 0.8333, 0.5, 0.2401], ["C", 0.0, 0.8333, 0.2401], ["C", 0.0, 0.3333, 0.2401], ["H", 0.1667, 0.6667, 0.2641], ["H", 0.3333, 0.0, 0.2641], ["H", 0.1667, 0.1667, 0.2641], ["H", 0.3333, 0.5, 0.2641], ["H", 0.5, 0.8333, 0.2641], ["H", 0.5, 0.3333, 0.2641], ["H", 0.6667, 0.6667, 0.2641], ["H", 0.8333, 0.0, 0.2641], ["H", 0.6667, 0.1667, 0.2641], ["H", 0.8333, 0.5, 0.2641], ["H", 0.0, 0.8333, 0.2641], ["H", 0.0, 0.3333, 0.2641], ["O", 0.5478, 0.7385, 0.8387], ["O", 0.1647, 0.8515, 0.9636], ["O", 0.2304, 0.6193, 0.9034], ["O", 0.9547, 0.5733, 0.9098], ["Ca", 0.7682, 0.7723, 0.6823], ["Ca", 0.0267, 0.969, 0.8557], ["O", 0.656, 0.8377, 0.9646], ["Ca", 0.6773, 0.3582, 0.8154], ["Hf", 0.6917, 0.8659, 0.8741], ["O", 0.7451, 0.9459, 0.7153], ["O", 0.6291, 0.4885, 0.8489], ["Ca", 0.4774, 0.3031, 0.6809], ["O", 0.9384, 0.2947, 0.9088], ["O", 0.0355, 0.6051, 0.7809], ["O", 0.7673, 0.9789, 0.9126], ["O", 0.8768, 0.1782, 0.6492], ["O", 0.8349, 0.9914, 0.8449], ["O", 0.1745, 0.4951, 0.7018], ["Hf", 0.3564, 0.8321, 0.682], ["O", 0.6608, 0.3243, 0.6529], ["Hf", 0.2247, 0.2854, 0.7415], ["O", 0.5058, 0.5008, 0.9604], ["O", 0.6901, 0.3904, 0.9051], ["Hf", 0.7948, 0.5622, 0.8769], ["O", 0.2267, 0.8702, 0.7082], ["O", 0.5234, 0.6862, 0.9027], ["O", 0.3346, 0.6728, 0.6511], ["O", 0.9222, 0.5319, 0.8476], ["O", 0.1825, 0.8651, 0.9063], ["Hf", 0.1397, 0.6922, 0.9328], ["O", 0.3812, 0.3052, 0.7756], ["Ca", 0.7139, 0.7141, 0.9354], ["O", 0.1912, 0.3594, 0.652], ["O", 0.1274, 0.0847, 0.7637], ["Ca", 0.3998, 0.3165, 0.8652], ["O", 0.0001, 0.4803, 0.6523], ["O", 0.8412, 0.2948, 0.7035], ["O", 0.0446, 0.3574, 0.8185], ["O", 0.0086, 0.5136, 0.9632], ["O", 0.9323, 0.1854, 0.7592], ["Ca", 0.6891, 0.0548, 0.6773], ["Hf", 0.0141, 0.3242, 0.6812], ["Hf", 0.064, 0.6993, 0.8213], ["O", 0.4948, 0.5037, 0.6534], ["O", 0.0696, 0.0836, 0.9052], ["Hf", 0.2846, 0.1078, 0.8027], ["O", 0.4008, 0.4241, 0.715], ["O", 0.5891, 0.9433, 0.7747], ["O", 0.6641, 0.8529, 0.6511], ["O", 0.5486, 0.2595, 0.7336], ["O", 0.0028, 0.0077, 0.9618], ["O", 0.1816, 0.8388, 0.6527], ["Ca", 0.7091, 0.1716, 0.7428], ["O", 0.9783, 0.8829, 0.712], ["O", 0.1969, 0.4251, 0.765], ["Hf", 0.5918, 0.8089, 0.7455], ["O", 0.7859, 0.2742, 0.7877], ["Hf", 0.3783, 0.6689, 0.8688], ["Ca", 0.3259, 0.5097, 0.9347], ["O", 0.0637, 0.1923, 0.7084], ["Hf", 0.3737, 0.0496, 0.7339], ["Ca", 0.5079, 0.3, 0.9394], ["O", 0.2946, 0.4571, 0.8631], ["Ca", 0.5338, 0.8928, 0.9327], ["Hf", 0.5724, 0.4602, 0.7484], ["Ca", 0.8151, 0.0739, 0.8018], ["Hf", 0.1416, 0.9786, 0.6804], ["O", 0.3158, 0.6871, 0.961], ["O", 0.4953, 0.0279, 0.963], ["Ca", 0.429, 0.8964, 0.8115], ["O", 0.3535, 0.1592, 0.9037], ["O", 0.504, 0.9936, 0.7123], ["Ca", 0.6918, 0.6882, 0.8094], ["O", 0.8348, 0.1891, 0.9629], ["O", 0.4805, 0.9814, 0.6514], ["O", 0.6951, 0.3421, 0.9657], ["O", 0.7268, 0.578, 0.718], ["O", 0.5098, 0.906, 0.8764], ["O", 0.9968, 0.9815, 0.6518], ["O", 0.8408, 0.6613, 0.6517], ["Hf", 0.9366, 0.0173, 0.738], ["O", 0.2059, 0.918, 0.8308], ["Hf", 0.0006, 0.3942, 0.7794], ["Ca", 0.2805, 0.4195, 0.8113], ["Hf", 0.3548, 0.5339, 0.6823], ["Ca", 0.3625, 0.9975, 0.8723], ["Hf", 0.1841, 0.0247, 0.9316], ["O", 0.2063, 0.1866, 0.8324], ["Hf", 0.947, 0.1336, 0.9321], ["O", 0.3315, 0.9778, 0.775], ["O", 0.1433, 0.3152, 0.9601], ["O", 0.4616, 0.1622, 0.8285], ["Hf", 0.8441, 0.3836, 0.9336], ["O", 0.2481, 0.6884, 0.8368], ["O", 0.8469, 0.6631, 0.9633], ["Ca", 0.9102, 0.7082, 0.7555], ["O", 0.81, 0.7558, 0.8838], ["O", 0.3061, 0.1394, 0.6515], ["O", 0.9283, 0.7712, 0.8178], ["O", 0.3105, 0.1583, 0.9647], ["Ca", 0.0538, 0.425, 0.8673], ["O", 0.7971, 0.8603, 0.7669], ["O", 0.7158, 0.5223, 0.7803], ["Ca", 0.8333, 0.4916, 0.6825], ["O", 0.4559, 0.7268, 0.7053], ["O", 0.2769, 0.1361, 0.7101], ["O", 0.5279, 0.6198, 0.7649]]}, "structure_after_r2scan": {"lattice_angstrom": [[9.228, 5.328, 0.0], [-9.228, 5.328, 0.0], [0.0, 0.0, 44.575]], "sites_fractional": [["Si", 0.0011, 0.4935, 0.6158], ["Si", 0.169, 0.8306, 0.6148], ["Si", 0.9986, 0.9943, 0.615], ["Si", 0.1731, 0.3349, 0.6148], ["Si", 0.3348, 0.6654, 0.6137], ["Si", 0.3287, 0.1594, 0.6149], ["Si", 0.5029, 0.4997, 0.6159], ["Si", 0.6673, 0.834, 0.6151], ["Si", 0.4983, 0.9951, 0.6141], ["Si", 0.667, 0.3284, 0.6162], ["Si", 0.8366, 0.6624, 0.6155], ["Si", 0.8437, 0.1663, 0.6133], ["C", 0.1665, 0.6633, 0.6015], ["C", 0.3339, 0.9973, 0.6003], ["C", 0.1654, 0.1643, 0.6013], ["C", 0.3378, 0.5005, 0.6008], ["C", 0.4999, 0.831, 0.6001], ["C", 0.4989, 0.3297, 0.6023], ["C", 0.6692, 0.6657, 0.6019], ["C", 0.8351, 0.9966, 0.6002], ["C", 0.6695, 0.1628, 0.6019], ["C", 0.8342, 0.4948, 0.6014], ["C", 0.0025, 0.8302, 0.601], ["C", 0.0065, 0.3338, 0.5999], ["Si", 0.166, 0.6659, 0.5586], ["Si", 0.3332, 0.9995, 0.5582], ["Si", 0.1659, 0.1662, 0.5586], ["Si", 0.3343, 0.5002, 0.5583], ["Si", 0.5, 0.8329, 0.5581], ["Si", 0.4998, 0.3329, 0.559], ["Si", 0.667, 0.6664, 0.5589], ["Si", 0.8337, 0.9991, 0.5582], ["Si", 0.6671, 0.166, 0.5588], ["Si", 0.8335, 0.4989, 0.5589], ["Si", 0.0004, 0.8327, 0.5585], ["Si", 0.0014, 0.3337, 0.5581], ["C", 0.1667, 0.5, 0.5443], ["C", 0.3333, 0.8333, 0.5443], ["C", 0.1667, 1.0, 0.5443], ["C", 0.3333, 0.3333, 0.5443], ["C", 0.5, 0.6667, 0.5443], ["C", 0.5, 0.1667, 0.5443], ["C", 0.6667, 0.5, 0.5443], ["C", 0.8333, 0.8333, 0.5443], ["C", 0.6667, 1.0, 0.5443], ["C", 0.8333, 0.3333, 0.5443], ["C", 0.0, 0.6667, 0.5443], ["C", 0.0, 0.1667, 0.5443], ["Si", 0.1667, 0.5, 0.5018], ["Si", 0.3333, 0.8333, 0.5018], ["Si", 0.1667, 1.0, 0.5018], ["Si", 0.3333, 0.3333, 0.5018], ["Si", 0.5, 0.6667, 0.5018], ["Si", 0.5, 0.1667, 0.5018], ["Si", 0.6667, 0.5, 0.5018], ["Si", 0.8333, 0.8333, 0.5018], ["Si", 0.6667, 1.0, 0.5018], ["Si", 0.8333, 0.3333, 0.5018], ["Si", 0.0, 0.6667, 0.5018], ["Si", 0.0, 0.1667, 0.5018], ["C", 0.1667, 0.6667, 0.4877], ["C", 0.3333, 0.0, 0.4877], ["C", 0.1667, 0.1667, 0.4877], ["C", 0.3333, 0.5, 0.4877], ["C", 0.5, 0.8333, 0.4877], ["C", 0.5, 0.3333, 0.4877], ["C", 0.6667, 0.6667, 0.4877], ["C", 0.8333, 0.0, 0.4877], ["C", 0.6667, 0.1667, 0.4877], ["C", 0.8333, 0.5, 0.4877], ["C", 0.0, 0.8333, 0.4877], ["C", 0.0, 0.3333, 0.4877], ["Si", 0.1667, 0.6667, 0.4453], ["Si", 0.3333, 0.0, 0.4453], ["Si", 0.1667, 0.1667, 0.4453], ["Si", 0.3333, 0.5, 0.4453], ["Si", 0.5, 0.8333, 0.4453], ["Si", 0.5, 0.3333, 0.4453], ["Si", 0.6667, 0.6667, 0.4453], ["Si", 0.8333, 0.0, 0.4453], ["Si", 0.6667, 0.1667, 0.4453], ["Si", 0.8333, 0.5, 0.4453], ["Si", 0.0, 0.8333, 0.4453], ["Si", 0.0, 0.3333, 0.4453], ["C", 1.0, 0.5, 0.4313], ["C", 0.1667, 0.8333, 0.4313], ["C", 0.0, 0.0, 0.4313], ["C", 0.1667, 0.3333, 0.4313], ["C", 0.3333, 0.6667, 0.4313], ["C", 0.3333, 0.1667, 0.4313], ["C", 0.5, 0.5, 0.4313], ["C", 0.6667, 0.8333, 0.4313], ["C", 0.5, 1.0, 0.4313], ["C", 0.6667, 0.3333, 0.4313], ["C", 0.8333, 0.6667, 0.4313], ["C", 0.8333, 0.1667, 0.4313], ["Si", 1.0, 0.5, 0.3888], ["Si", 0.1667, 0.8333, 0.3888], ["Si", 0.0, 0.0, 0.3888], ["Si", 0.1667, 0.3333, 0.3888], ["Si", 0.3333, 0.6667, 0.3888], ["Si", 0.3333, 0.1667, 0.3888], ["Si", 0.5, 0.5, 0.3888], ["Si", 0.6667, 0.8333, 0.3888], ["Si", 0.5, 1.0, 0.3888], ["Si", 0.6667, 0.3333, 0.3888], ["Si", 0.8333, 0.6667, 0.3888], ["Si", 0.8333, 0.1667, 0.3888], ["C", 0.1667, 0.6667, 0.3747], ["C", 0.3333, 0.0, 0.3747], ["C", 0.1667, 0.1667, 0.3747], ["C", 0.3333, 0.5, 0.3747], ["C", 0.5, 0.8333, 0.3747], ["C", 0.5, 0.3333, 0.3747], ["C", 0.6667, 0.6667, 0.3747], ["C", 0.8333, 0.0, 0.3747], ["C", 0.6667, 0.1667, 0.3747], ["C", 0.8333, 0.5, 0.3747], ["C", 0.0, 0.8333, 0.3747], ["C", 0.0, 0.3333, 0.3747], ["H", 0.1667, 0.6667, 0.3507], ["H", 0.3333, 0.0, 0.3507], ["H", 0.1667, 0.1667, 0.3507], ["H", 0.3333, 0.5, 0.3507], ["H", 0.5, 0.8333, 0.3507], ["H", 0.5, 0.3333, 0.3507], ["H", 0.6667, 0.6667, 0.3507], ["H", 0.8333, 0.0, 0.3507], ["H", 0.6667, 0.1667, 0.3507], ["H", 0.8333, 0.5, 0.3507], ["H", 0.0, 0.8333, 0.3507], ["H", 0.0, 0.3333, 0.3507], ["Si", 0.9997, 0.5036, 0.0007], ["Si", 0.1646, 0.8394, 0.0008], ["Si", 0.9969, 0.0009, 0.9999], ["Si", 0.1586, 0.3293, 0.9977], ["Si", 0.33, 0.6747, 0.9985], ["Si", 0.3263, 0.1651, 0.0014], ["Si", 0.5, 0.5011, 0.998], ["Si", 0.6632, 0.8348, 0.0002], ["Si", 0.4975, 0.0081, 0.9989], ["Si", 0.6717, 0.336, 0.002], ["Si", 0.8355, 0.6673, 0.9993], ["Si", 0.8289, 0.1698, 0.0005], ["C", 0.1647, 0.671, 0.0138], ["C", 0.3307, 0.0021, 0.0148], ["C", 0.1622, 0.1683, 0.0143], ["C", 0.3299, 0.5019, 0.0107], ["C", 0.4968, 0.8375, 0.0133], ["C", 0.499, 0.3338, 0.0129], ["C", 0.6655, 0.6668, 0.0133], ["C", 0.8315, 0.0027, 0.0136], ["C", 0.6648, 0.1678, 0.0151], ["C", 0.8351, 0.5028, 0.0152], ["C", 0.9981, 0.8364, 0.0142], ["C", 0.9984, 0.3358, 0.0136], ["Si", 0.1664, 0.6675, 0.0564], ["Si", 0.3329, 0.0, 0.0567], ["Si", 0.1654, 0.1668, 0.0564], ["Si", 0.3327, 0.5004, 0.0551], ["Si", 0.499, 0.834, 0.0559], ["Si", 0.4999, 0.3335, 0.0561], ["Si", 0.6663, 0.6662, 0.0558], ["Si", 0.8332, 0.0005, 0.0562], ["Si", 0.6662, 0.1662, 0.0568], ["Si", 0.834, 0.5006, 0.0569], ["Si", 0.9995, 0.834, 0.0564], ["Si", 0.9998, 0.3337, 0.0562], ["C", 0.1667, 0.5, 0.0705], ["C", 0.3333, 0.8333, 0.0705], ["C", 0.1667, 1.0, 0.0705], ["C", 0.3333, 0.3333, 0.0705], ["C", 0.5, 0.6667, 0.0705], ["C", 0.5, 0.1667, 0.0705], ["C", 0.6667, 0.5, 0.0705], ["C", 0.8333, 0.8333, 0.0705], ["C", 0.6667, 1.0, 0.0705], ["C", 0.8333, 0.3333, 0.0705], ["C", 0.0, 0.6667, 0.0705], ["C", 0.0, 0.1667, 0.0705], ["Si", 0.1667, 0.5, 0.113], ["Si", 0.3333, 0.8333, 0.113], ["Si", 0.1667, 1.0, 0.113], ["Si", 0.3333, 0.3333, 0.113], ["Si", 0.5, 0.6667, 0.113], ["Si", 0.5, 0.1667, 0.113], ["Si", 0.6667, 0.5, 0.113], ["Si", 0.8333, 0.8333, 0.113], ["Si", 0.6667, 1.0, 0.113], ["Si", 0.8333, 0.3333, 0.113], ["Si", 0.0, 0.6667, 0.113], ["Si", 0.0, 0.1667, 0.113], ["C", 0.1667, 0.6667, 0.1271], ["C", 0.3333, 0.0, 0.1271], ["C", 0.1667, 0.1667, 0.1271], ["C", 0.3333, 0.5, 0.1271], ["C", 0.5, 0.8333, 0.1271], ["C", 0.5, 0.3333, 0.1271], ["C", 0.6667, 0.6667, 0.1271], ["C", 0.8333, 0.0, 0.1271], ["C", 0.6667, 0.1667, 0.1271], ["C", 0.8333, 0.5, 0.1271], ["C", 0.0, 0.8333, 0.1271], ["C", 0.0, 0.3333, 0.1271], ["Si", 0.1667, 0.6667, 0.1695], ["Si", 0.3333, 0.0, 0.1695], ["Si", 0.1667, 0.1667, 0.1695], ["Si", 0.3333, 0.5, 0.1695], ["Si", 0.5, 0.8333, 0.1695], ["Si", 0.5, 0.3333, 0.1695], ["Si", 0.6667, 0.6667, 0.1695], ["Si", 0.8333, 0.0, 0.1695], ["Si", 0.6667, 0.1667, 0.1695], ["Si", 0.8333, 0.5, 0.1695], ["Si", 0.0, 0.8333, 0.1695], ["Si", 0.0, 0.3333, 0.1695], ["C", 1.0, 0.5, 0.1835], ["C", 0.1667, 0.8333, 0.1835], ["C", 0.0, 0.0, 0.1835], ["C", 0.1667, 0.3333, 0.1835], ["C", 0.3333, 0.6667, 0.1835], ["C", 0.3333, 0.1667, 0.1835], ["C", 0.5, 0.5, 0.1835], ["C", 0.6667, 0.8333, 0.1835], ["C", 0.5, 1.0, 0.1835], ["C", 0.6667, 0.3333, 0.1835], ["C", 0.8333, 0.6667, 0.1835], ["C", 0.8333, 0.1667, 0.1835], ["Si", 1.0, 0.5, 0.2259], ["Si", 0.1667, 0.8333, 0.2259], ["Si", 0.0, 0.0, 0.2259], ["Si", 0.1667, 0.3333, 0.2259], ["Si", 0.3333, 0.6667, 0.2259], ["Si", 0.3333, 0.1667, 0.2259], ["Si", 0.5, 0.5, 0.2259], ["Si", 0.6667, 0.8333, 0.2259], ["Si", 0.5, 1.0, 0.2259], ["Si", 0.6667, 0.3333, 0.2259], ["Si", 0.8333, 0.6667, 0.2259], ["Si", 0.8333, 0.1667, 0.2259], ["C", 0.1667, 0.6667, 0.2401], ["C", 0.3333, 0.0, 0.2401], ["C", 0.1667, 0.1667, 0.2401], ["C", 0.3333, 0.5, 0.2401], ["C", 0.5, 0.8333, 0.2401], ["C", 0.5, 0.3333, 0.2401], ["C", 0.6667, 0.6667, 0.2401], ["C", 0.8333, 0.0, 0.2401], ["C", 0.6667, 0.1667, 0.2401], ["C", 0.8333, 0.5, 0.2401], ["C", 0.0, 0.8333, 0.2401], ["C", 0.0, 0.3333, 0.2401], ["H", 0.1667, 0.6667, 0.2641], ["H", 0.3333, 0.0, 0.2641], ["H", 0.1667, 0.1667, 0.2641], ["H", 0.3333, 0.5, 0.2641], ["H", 0.5, 0.8333, 0.2641], ["H", 0.5, 0.3333, 0.2641], ["H", 0.6667, 0.6667, 0.2641], ["H", 0.8333, 0.0, 0.2641], ["H", 0.6667, 0.1667, 0.2641], ["H", 0.8333, 0.5, 0.2641], ["H", 0.0, 0.8333, 0.2641], ["H", 0.0, 0.3333, 0.2641], ["O", 0.5427, 0.7293, 0.839], ["O", 0.1642, 0.8493, 0.9634], ["O", 0.2245, 0.6122, 0.9035], ["O", 0.9513, 0.5764, 0.9091], ["Ca", 0.7695, 0.7668, 0.6819], ["Ca", 0.0285, 0.961, 0.8593], ["O", 0.6592, 0.8341, 0.9641], ["Ca", 0.6803, 0.3457, 0.8169], ["Hf", 0.6889, 0.8588, 0.8754], ["O", 0.7471, 0.938, 0.7166], ["O", 0.6253, 0.4807, 0.8479], ["Ca", 0.48, 0.2996, 0.6809], ["O", 0.9381, 0.2954, 0.9097], ["O", 0.0296, 0.5936, 0.7825], ["O", 0.7625, 0.9862, 0.9114], ["O", 0.8755, 0.1742, 0.6494], ["O", 0.8335, 0.9698, 0.8444], ["O", 0.1766, 0.4844, 0.7027], ["Hf", 0.3592, 0.8296, 0.6817], ["O", 0.6611, 0.3212, 0.6527], ["Hf", 0.2292, 0.2797, 0.7409], ["O", 0.5007, 0.4934, 0.9607], ["O", 0.6869, 0.3937, 0.9044], ["Hf", 0.8011, 0.5691, 0.874], ["O", 0.2283, 0.8648, 0.7082], ["O", 0.5168, 0.6807, 0.9037], ["O", 0.3362, 0.6691, 0.6515], ["O", 0.9134, 0.4939, 0.8475], ["O", 0.1706, 0.8605, 0.9055], ["Hf", 0.1353, 0.6898, 0.9326], ["O", 0.383, 0.2969, 0.7754], ["Ca", 0.7007, 0.6915, 0.9363], ["O", 0.1919, 0.3551, 0.6521], ["O", 0.1314, 0.075, 0.7639], ["Ca", 0.4044, 0.313, 0.8668], ["O", 0.0017, 0.4757, 0.6525], ["O", 0.8447, 0.2894, 0.7042], ["O", 0.044, 0.3382, 0.8184], ["O", 0.0067, 0.5125, 0.9627], ["O", 0.9312, 0.1725, 0.76], ["Ca", 0.691, 0.045, 0.6776], ["Hf", 0.0158, 0.3168, 0.6813], ["Hf", 0.0573, 0.6757, 0.8238], ["O", 0.496, 0.5003, 0.6535], ["O", 0.0673, 0.0838, 0.9058], ["Hf", 0.2847, 0.0957, 0.8027], ["O", 0.4054, 0.4202, 0.7152], ["O", 0.5925, 0.9276, 0.7753], ["O", 0.6649, 0.8479, 0.6512], ["O", 0.5519, 0.2526, 0.734], ["O", 0.0012, 0.0064, 0.9622], ["O", 0.1834, 0.8372, 0.6525], ["Ca", 0.7096, 0.1589, 0.7429], ["O", 0.9795, 0.8745, 0.7115], ["O", 0.1958, 0.4136, 0.7654], ["Hf", 0.5964, 0.7946, 0.7464], ["O", 0.7856, 0.2624, 0.7879], ["Hf", 0.3765, 0.6604, 0.8699], ["Ca", 0.3182, 0.504, 0.9359], ["O", 0.0637, 0.1829, 0.7088], ["Hf", 0.3755, 0.0439, 0.7336], ["Ca", 0.5053, 0.2918, 0.9396], ["O", 0.2943, 0.4486, 0.8635], ["Ca", 0.533, 0.8894, 0.9338], ["Hf", 0.5759, 0.4504, 0.7496], ["Ca", 0.8172, 0.0672, 0.8031], ["Hf", 0.1438, 0.9762, 0.6798], ["O", 0.3153, 0.6862, 0.961], ["O", 0.495, 0.0271, 0.963], ["Ca", 0.4291, 0.887, 0.8117], ["O", 0.35, 0.15, 0.9041], ["O", 0.5062, 0.9915, 0.7116], ["Ca", 0.695, 0.6796, 0.8117], ["O", 0.8299, 0.1817, 0.9634], ["O", 0.4841, 0.9795, 0.6514], ["O", 0.6952, 0.3422, 0.9655], ["O", 0.7264, 0.5697, 0.718], ["O", 0.5018, 0.897, 0.8761], ["O", 0.9972, 0.9793, 0.652], ["O", 0.8428, 0.6574, 0.6517], ["Hf", 0.9405, 0.0078, 0.7388], ["O", 0.1872, 0.9017, 0.8273], ["Hf", 0.0004, 0.3819, 0.7799], ["Ca", 0.2831, 0.4073, 0.8118], ["Hf", 0.3572, 0.5302, 0.6824], ["Ca", 0.3554, 0.9874, 0.8721], ["Hf", 0.1787, 0.0205, 0.9324], ["O", 0.2163, 0.1803, 0.8334], ["Hf", 0.9422, 0.1319, 0.9329], ["O", 0.3432, 0.9739, 0.7747], ["O", 0.1394, 0.312, 0.9606], ["O", 0.4611, 0.1406, 0.8284], ["Hf", 0.8402, 0.3868, 0.9325], ["O", 0.2397, 0.6784, 0.8383], ["O", 0.8481, 0.6615, 0.9636], ["Ca", 0.9128, 0.693, 0.7516], ["O", 0.795, 0.7477, 0.8878], ["O", 0.3072, 0.1377, 0.6515], ["O", 0.9071, 0.726, 0.8368], ["O", 0.3078, 0.1555, 0.9648], ["Ca", 0.0534, 0.4064, 0.8676], ["O", 0.8051, 0.8435, 0.7673], ["O", 0.7238, 0.5176, 0.7808], ["Ca", 0.8342, 0.4847, 0.6816], ["O", 0.4578, 0.7223, 0.706], ["O", 0.2796, 0.1322, 0.7101], ["O", 0.5289, 0.607, 0.7665]]}, "definitions": "The barrier for holes is the channel's valence edge less the insulator's, and that for electrons is the insulator's conduction edge less the channel's. By our own rule, the glass's valence edge passes over one filled level for every 20 anions, which in oxides usually puts it 0.2 to 0.7 eV under the highest, and with nitrogen can put it further. Its conduction edge passes over up to as many empty levels that are spread over fewer than ten atoms.", "run_times": ["r²SCAN and HSE06 on the channel's crystal (8 atoms): 8 s on 16 vCPUs (Intel Xeon).", "melt, quench and vibrations of the glass with PET-MAD, 6 runs (105 atoms): 2,150 to 2,675 s each on 4 vCPUs (AMD EPYC).", "r²SCAN relaxation of the glass in the DFT code, 6 runs (105 atoms): 153 to 1,442 s each on 16 vCPUs (AMD EPYC, Intel Xeon).", "levels of the glass in the DFT code, once with HSE06 and twice with dielectric-dependent PBE0, 6 runs (105 atoms): 426 to 1,017 s each on 16 vCPUs (AMD EPYC, Intel Xeon).", "melt and quench of the insulator on the channel with PET-MAD, 10 runs (275 atoms): 620 to 1,022 s each on 16 vCPUs (AMD EPYC, Intel Xeon).", "r²SCAN relaxation of the stack in the DFT code, 10 runs (371 atoms): 249 to 514 s each on 16 vCPUs (AMD EPYC, Intel Xeon)."]}